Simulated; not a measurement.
{"formula": "Ti2AlC", "space_group": "P6_3/mmc", "property": "the elastic constants, and the bulk, shear and Young's moduli, in a hybrid", "method": {"name": "small strains in a hybrid, starting from the crystal as relaxed in PBE0", "program": "dft", "run_in": "PBE0", "in_general": "The crystal is strained slightly along each independent direction, in the hybrid that relaxed it and its own magnetic order. Each cell's atoms are relaxed on a coarse k-mesh, and r²SCAN's change of stress on a fine one corrects for that, except in a magnetic or correlated insulator, or where a strain nearly closes r²SCAN's gap. The moduli are Hill's means at 0 K. The DFT code relaxes the crystal and each strained cell's atoms, and gives the stresses. Our own scripts combine them and fit the constants.", "caveats": ["The DFT code strained the relaxed crystal in PBE0. Its largest moment is 0.06 μB. Its stresses are corrected for a coarse k-mesh by runs of r²SCAN."]}, "caution": "Some of these results are doubtful; see the notes after them.", "values": {"bulk_modulus_in_GPa": 153, "shear_modulus_in_GPa": 124, "Young's_modulus_in_GPa": 293}, "structure": {"cell": {"a": 3.042, "c": 13.664}, "sites": [["Ti", "4f", "1/3", "2/3", 0.583], ["Al", "2c", "1/3", "2/3", 0.25], ["C", "2a", 0, 0, 0]], "relaxed_in": "PBE0", "starting_structure": "a calculated one from the Materials Project"}, "notes_on_the_results": {"notes": ["The DFT code strained the relaxed crystal in PBE0. Its largest moment is 0.06 μB. Its stresses are corrected for a coarse k-mesh by runs of r²SCAN. r²SCAN has next to no gap there, so a second coarse mesh checks that correction. With unscreened exchange a metal's shear constants may be further off.", "Elastic constants in GPa (atoms relaxed under strains of about 2%, x along a and y in the plane of a and b): C₁₁ = 330, C₁₂ = 87.2, C₁₃ = 61.5, C₃₃ = 304, C₄₄ = 124.", "A polycrystal, by Hill's mean: bulk modulus 153 GPa, shear modulus 124 GPa, Young's modulus 293 GPa, Poisson's ratio 0.18.", "With 162 k-points on the coarse mesh in place of 128, the bulk and shear moduli are 153 and 133 GPa, and single strains' stiffnesses move by up to 17%.", "Held at PBE0's lattice and not its own, and with its atoms relaxed, r²SCAN gives a bulk modulus of 155 GPa and a shear modulus of 127 GPa."], "on_the_method": {"caveats": ["r²SCAN has next to no gap there, so a second coarse mesh checks that correction. With unscreened exchange a metal's shear constants may be further off.", "With 162 k-points on the coarse mesh in place of 128, the bulk and shear moduli are 153 and 133 GPa, and single strains' stiffnesses move by up to 17%."]}}, "run_times": {"this_calculation": ["r²SCAN relaxation in a fixed cell for the elastic constants, 10 runs (8 atoms, 2,420 k-points, spin-polarised): from 26 s (3 steps) to 3.9 min (4 steps) on 16 vCPUs, summing to 15 min.", "PBE0 relaxation in a fixed cell for the elastic constants, 8 runs (8 atoms, 128 k-points, spin-polarised): from 66 s (2 steps) to 8.2 min (4 steps) on 16 vCPUs, summing to 28 min.", "r²SCAN single point for the elastic constants, 11 runs (8 atoms): from 3 s (128 k-points) to 8 s (162 k-points, spin-polarised) on 4 vCPUs (AMD EPYC), summing to 63 s.", "r²SCAN single point for the elastic constants, 6 runs (8 atoms, 2,420 k-points): from 9 s to 34 s (spin-polarised) on 16 vCPUs, summing to 1.9 min.", "PBE0 single point for the elastic constants, 5 runs (8 atoms, 162 k-points): from 36 s to 86 s (both of those: spin-polarised) on 16 vCPUs, summing to 4.1 min.", "Together these used 13 vCPU-hours."]}}